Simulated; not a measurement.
{"formula": "LaYAuZn", "space_group": "P4mm", "property": "Mössbauer parameters", "of": {"nucleus": "197Au"}, "method": {"name": "r²SCAN", "program": "dft", "known_error": "Those of linear gold(I) were 11 to 38% too small, and those of square-planar gold(III) up to 1.9 mm/s off, most of all where the measured one is near zero. These runs use the DFT code's usual PAW data, as the ground state did."}, "notes": ["The hyperfine field rests on the calculated magnetic order, leaves out its orbital and dipolar parts, which can be as large, and isn't given as a value. It has hardly been tested at this nucleus, and may be several times off.", "Spin–orbit coupling is left out, which can move the gradients at and beside Au. In our tests it moved some heavy elements' by next to nothing, and Bi's in Bi₂Se₃ by over half.", "The gradients are those of the magnetic state, whose order, uneven filling of the orbitals or slight distortion can give a site a gradient or an asymmetry that the structure's symmetry forbids.", "The line was fitted to shifts from −1.47 to +2.45 mm/s, so one outside that range may be further off."], "caution": "The crystal's structure or ground state is in some doubt; see the notes after the results.", "values": {"sites": {"Au": {"isomer_shift_mm_per_s": null, "quadrupole_splitting_mm_per_s": -1.1, "Vzz_1e21_V_per_m2": -10.3, "asymmetry": 0, "Vzz_axis": "along c (towards a neighbouring Zn)", "contact_hyperfine_field_T": null}}}, "structure": {"cell": {"a": 3.657, "c": 7.373}, "sites": [["La", "1a", 0, 0, 0], ["Y", "1a", 0, 0, 0.4993], ["Au", "1b", 0.5, 0.5, 0.7152], ["Zn", "1b", 0.5, 0.5, 0.274]], "relaxed_in": "r²SCAN", "starting_structure": "a calculated one from the Alexandria database"}, "ground_state": {"method": "r²SCAN", "program": "dft", "energy_above_hull_meV_per_atom": 29, "magnetic_order": "ferromagnetic", "kind_of_order_is_decided_in_this_method": false}, "notes_on_the_results": {"notes": ["The parameters are for atoms at rest. Velocities are for the γ ray of 77.3 keV. The splitting has the sign of eQVzz, for the ground level's tabulated quadrupole moment Q of +547 mb (Stone, IAEA, INDC(NDS)-0833, 2021).", "At Au the isomer shift comes out as +6.33 mm/s.", "At Au the calculation gives a contact hyperfine field of +1.7 T, counted as positive along the crystal's net spin moment.", "By Löwdin's projections in the DFT code, Au's d orbitals hold 9.59 electrons, and dxy + dx²−y² − (dxz + dyz)/2 − dz² is +0.01, with z along the axis of Vzz. These counts move charge from anions to cations, so they compare only between sites with like neighbours, and to about 0.03 electron. A positive imbalance makes Vzz more positive, but uneven p orbitals, which aren't counted, often outweigh it.", "The isomer shift is against a source in Pt, from the density at the nucleus by a straight line that is fitted to the measured shifts of 12 sites. It misses those by nearly a fifth of their range, so the shift isn't given as a value.", "The remaining notes are on the crystal's structure and ground state.", "The magnetic order is undecided, since a rougher run with opposed spins, which are slight within the atomic spheres, ended near or below parallel spins and wasn't followed up. DFT often gives a metal weak moments that the real one lacks, so this one's may not be real."]}, "run_times": {"this_property": ["r²SCAN single point with electric field gradients (4 atoms, 10,368 k-points, spin-polarised): 2.0 min on 16 vCPUs (Intel Xeon).", "r²SCAN single point with electric field gradients on a coarser k-mesh as a check (4 atoms, 3,872 k-points, spin-polarised): 2.3 min on 4 vCPUs (Intel Xeon).", "r²SCAN single point (4 atoms, 2,028 k-points, spin-polarised): 2.4 min on 4 vCPUs (AMD EPYC).", "Together these used 51 vCPU-minutes."]}}